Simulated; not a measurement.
{"formula": "LaRh4B4", "space_group": "P4_2/n", "property": "orbital make-up of the electronic states", "method": {"name": "r²SCAN, with Löwdin's projections of the states", "program": "our DFT code", "known_error": "In our tests on 61 crystals, our DFT code and VASP agreed within 0.05 eV on a centre and 1 point on a share nine times in ten, but another choice of orbitals often changes a share by 10 to 60% of itself, and typically moves a centre by 0.1 eV, or by 0.3 for an early metal's d and 0.7 for a metal's p."}, "notes": ["Our DFT code projects the states on free atoms' orbitals, made orthogonal by Löwdin's method, and our own script averages over energy, so counts and shares are approximate.", "A shell's centre is the mean energy of the middle 80% of its filled states, over all its element's atoms, and its marks are the means around their 10% and 90% points. Its count includes its share of the bonds, so a formally empty shell has one too.", "Energies are from the Fermi level, and states are counted down to −12 eV, or −17 for La 5d and B 2p. A shell may have gaps between its marks, so its centre is a mean and needn't be a level. Weight in a distant band can pull a mark far out, and the centre too.", "Densities of states are of both spins, and are converged to about 5%, except beside narrow peaks and in dips. Those at the Fermi level are averaged over about 0.1 eV, so beside a steep edge they take in its tail.", "The rest of the states lies in shells that aren't named, such as most elements' outer s, or in no orbital, as between the atoms. Most metals' empty p shells aren't projected on, so their neighbours' counts and shares take in part of that weight.", "The d shell of La is wide enough to take in part of the neighbours' states, so its weight in the filled states and at the Fermi level can be too high.", "The f shell of La is empty in the free atom, so its count is mixed in from other states, and its weight in the filled states and at the Fermi level depends much on the projection."], "structure": {"origin_choice": 2, "cell": {"a": 7.599, "c": 3.989}, "sites": [["La", "2a", 0.25, 0.25, 0.25], ["Rh", "8g", 0.0946, 0.6389, 0.1427], ["B", "8g", 0.0373, 0.9111, 0.144]], "relaxed_in": "r²SCAN", "starting_structure": "a calculated one from the Alexandria database"}, "values": {"filled_shells": {"La 5d": {"electrons_per_atom": 2.0, "centre_eV": -3.3, "lower_mark_eV": -8.5, "upper_mark_eV": -0.5}, "La 4f": {"electrons_per_atom": 0.2, "centre_eV": -2.38, "lower_mark_eV": -6.2, "upper_mark_eV": -0.3}, "Rh 4d": {"electrons_per_atom": 8.1, "centre_eV": -3.53, "lower_mark_eV": -6.3, "upper_mark_eV": -1.3}, "B 2p": {"electrons_per_atom": 2.4, "centre_eV": -4.52, "lower_mark_eV": -7.9, "upper_mark_eV": -1.4}}, "states_at_the_fermi_level_per_eV_per_atom": 0.28, "mean_states_per_eV_per_atom_in_ranges_from_the_fermi_level": {"−1.5 to 0 eV": 0.45, "−0.3 to 0 eV": 0.35, "0 to 0.3 eV": 0.23, "0 to 1.5 eV": 0.4}, "shares_at_the_fermi_level_percent": {"Rh 4d": 55, "B 2p": 22, "La 5d": 12, "La 4f": 2, "the rest": 9}, "states_at_the_fermi_level_per_eV_per_atom_of_its_element": {"La 5d": 0.31, "La 4f": 0.046, "Rh 4d": 0.35, "B 2p": 0.14}}, "ground_state": {"method": "r²SCAN", "program": "our DFT code", "energy_above_hull_meV_per_atom": 19, "magnetic_order": "none"}, "notes_on_the_results": {"notes": ["Within 1.5 eV of the Fermi level the density of states, per eV and atom and averaged over about 0.1 eV, is highest (0.86) at the lower end of that range. Within 1.5 eV of the Fermi level it is lowest (0.18) at −0.70 eV."]}, "run_times": {"this_property": ["Our DFT code, r²SCAN single point with density of states (18 atoms, 225 k-points, 1,377-point k-mesh for the density of states): 38 s on 16 vCPUs (AMD EPYC)."]}}